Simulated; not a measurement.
{"formula": "Rb5Np2O8(O2)2", "space_group": "C2/m", "property": "orbital make-up of the electronic states", "method": {"name": "r²SCAN, with Löwdin's projections of the states", "program": "our DFT code", "known_error": "In our tests on 61 crystals, our DFT code and VASP agreed within 0.05 eV on a centre and 1 point on a share nine times in ten, but another choice of orbitals often changes a share by 10 to 60% of itself, and typically moves a centre by 0.1 eV, or by 0.3 for an early metal's d and 0.7 for a metal's p."}, "notes": ["Our DFT code projects the states on free atoms' orbitals, made orthogonal by Löwdin's method, and our own script averages over energy, so counts and shares are approximate.", "A shell's centre is the mean energy of the middle 80% of its filled states, over all its element's atoms, and its marks are the means around their 10% and 90% points. Its count includes its share of the bonds, so a formally empty shell has one too.", "What a shell has below the lowest energy that is counted, as in the 2s bands of N, O and F, is left out, so its count can be short.", "Energies are from the Fermi level, and states are counted down to −12 eV, or −17 for Rb 4p. A shell may have gaps between its marks, so its centre is a mean and needn't be a level. Weight in a distant band can pull a mark far out, and the centre too.", "In reality the 5f states of Np are much changed by spin–orbit coupling and by correlation, which are left out, so their figures are only a rough guide.", "Densities of states are of both spins, and are converged to about 5%, except beside narrow peaks and in dips. Those at the Fermi level are averaged over about 0.1 eV, so beside a steep edge they take in its tail.", "The empty d shell of Rb isn't projected on, though those of Ca, Sr and Ba are. So the other atoms' figures take in part of that weight, and can read up to about a fifth higher than they would beside one of those three.", "The rest of the states lies in shells that aren't named, such as most elements' outer s, or in no orbital, as between the atoms. Most metals' empty p shells aren't projected on, so their neighbours' counts and shares take in part of that weight.", "The d shell of Np is wide enough to take in part of the neighbours' states, so its weight in the filled states and at the Fermi level can be too high.", "These states are calculated without spin–orbit coupling, which would split Rb 4p.", "The remaining notes are on the crystal's structure and ground state.", "r²SCAN can give a metal moments that are too large, or that the real one lacks, and can choose the wrong order."], "caution": "The crystal's structure or ground state is in some doubt; see the notes after the results.", "structure": {"cell": {"a": 12.982, "b": 9.162, "c": 6.389, "beta": 98.41}, "sites": [["Rb", "2a", 0, 0, 0], ["Rb", "4i", 0.2427, 0, 0.4481], ["Rb", "4i", 0.3696, 0, 0.9771], ["Np", "4h", 0, 0.2518, 0.5], ["O", "4i", 0.0442, 0, 0.5777], ["O", "4i", 0.4702, 0, 0.5865], ["O", "8j", 0.0886, 0.2335, 0.2883], ["O", "8j", 0.1205, 0.2708, 0.7062]], "relaxed_in": "r²SCAN", "starting_structure": "a calculated one from the Alexandria database"}, "values": {"filled_shells": {"Rb 4p": {"electrons_per_atom": 6.0, "centre_eV": -10.5, "lower_mark_eV": -11.2, "upper_mark_eV": -9.9}, "Np 6d": {"electrons_per_atom": 1.7, "centre_eV": -3.9, "lower_mark_eV": -5.9, "upper_mark_eV": -2.7}, "Np 5f": {"electrons_per_atom": 3.7, "centre_eV": -2.33, "lower_mark_eV": -3.6, "upper_mark_eV": -0.8}, "O 2p": {"electrons_per_atom": 4.4, "centre_eV": -2.93, "lower_mark_eV": -5.7, "upper_mark_eV": -0.7}}, "states_at_the_fermi_level_per_eV_per_atom": 0.35, "mean_states_per_eV_per_atom_in_ranges_from_the_fermi_level": {"−1.5 to 0 eV": 0.53, "−0.3 to 0 eV": 0.35, "0 to 0.3 eV": 0.18, "0 to 1.5 eV": 0.18}, "shares_at_the_fermi_level_percent": {"O 2p": 82, "Np 5f": 9, "the rest": 8}, "states_at_the_fermi_level_per_eV_per_atom_of_its_element": {"Np 6d": 0.006, "Np 5f": 0.31, "O 2p": 0.45}}, "ground_state": {"method": "r²SCAN", "program": "our DFT code", "energy_above_hull_meV_per_atom": 137, "magnetic_order": "ferromagnetic", "kind_of_order_is_decided_in_this_method": false}, "notes_on_the_results": {"notes": ["Within 1.5 eV of the Fermi level the density of states, per eV and atom and averaged over about 0.1 eV, is highest (0.99) at −1.10 eV. It stays above half of that from −1.33 to −0.83 eV. Unaveraged, it is under 0.002, as in a gap or a very light band, from about +0.18 to +1.08 eV.", "The remaining notes are on the crystal's structure and ground state.", "The magnetic order is undecided, since a rougher run with opposed spins, which are slight within the atomic spheres, ended near or below parallel spins and wasn't followed up.", "The crystal's O₂ or O₃ groups have unpaired electrons, which r²SCAN spreads into a band. The superoxides of K, Rb and Cs are really insulators (Kováčik et al., 2012, arXiv:1206.1423), and this crystal may well be one too."]}, "run_times": {"this_property": ["Our DFT code, r²SCAN single point with density of states (19 atoms, 150 k-points, 891-point k-mesh for the density of states, spin-polarised): 1.9 min on 16 vCPUs (AMD EPYC)."]}}